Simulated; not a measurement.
{"formula": "La2RhPd4Sb3", "space_group": "P-4m2", "property": "Bader charges", "method": {"name": "r²SCAN, with Bader's analysis of the density", "program": "our DFT code", "known_error": "In our tests on over 100 crystals, our DFT code's and VASP's mean charges of an element differed by 0.01 e in the median, and by about 0.3 e at most, in perchlorates, where our DFT code's match a calculation with all the electrons."}, "notes": ["Sites are numbered by element in the order of the structure's list, and are given only where an element's atoms differ by 0.05 e or more.", "A Bader charge is not an oxidation state: in a salt it's usually smaller, and in an alloy it also counts how the atoms share the space.", "Our own script averages the atoms' charges, and gives any maximum of the density on a bond between two like atoms of a non-metal or metalloid to those atoms.", "Electrons between the atoms, as in an electride, count as an atom's unless the density has a maximum there.", "The values leave out spin–orbit coupling."], "values": {"mean_charges_e": {"La": 1.61, "Rh": -0.48, "Pd": -0.64, "Sb": -0.07}, "charges_of_unlike_sites_e": {"Pd1": -0.52, "Pd2": -0.52, "Pd3": -0.75}, "mean_basin_volumes_Å3": {"La": 22.5, "Rh": 20.3, "Pd": 20.4, "Sb": 23.4}}, "structure": {"cell": {"a": 4.39, "c": 11.255}, "sites": [["La", "2g", 0, 0.5, 0.2353], ["Rh", "1a", 0, 0, 0], ["Pd", "1c", 0.5, 0.5, 0.5], ["Pd", "1d", 0, 0, 0.5], ["Pd", "2g", 0, 0.5, 0.8597], ["Sb", "1b", 0.5, 0.5, 0], ["Sb", "2g", 0, 0.5, 0.6314]], "relaxed_in": "r²SCAN", "starting_structure": "a calculated one from the Alexandria database"}, "ground_state": {"method": "r²SCAN", "program": "our DFT code", "energy_above_hull_meV_per_atom": 109, "magnetic_order": "none"}, "run_times": {"this_property": ["Our DFT code, r²SCAN single point with Bader charges (10 atoms, 512 k-points): 90 s on 4 vCPUs (Intel Xeon)."]}}